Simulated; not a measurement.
{"material": "amorphous Si₆₅B₁₇Al₁₀Li₈ oxide", "family": "silicate glasses and oxynitrides", "design": {"base": "Si", "second": "B", "second_percent": 17, "third": "Al", "third_percent": 10, "fourth": "Li", "fourth_percent": 8, "nitrogen": 0}, "nominal_atomic_percent": {"Al": 3.64, "B": 6.19, "Li": 2.91, "O": 63.57, "Si": 23.68}, "method": "The learned potential PET-MAD-S 1.6 cooled 6 melts of about 100 atoms (starting temperature 4400 to 4500 K) at 120 K/ps, with its pressure corrected to DFT's, to 45% of their starting temperature, and then to 300 K in a few ps. r²SCAN+rVV10 then relaxed each glass's atoms and volume at 0 K. Springs kept the hot anions from pairing. So fast a quench leaves more disorder than a real glass has, and the composition may really crystallise or unmix. VASP then calculated the cells in r²SCAN+rVV10 at one k-point, without spin. A cell counts as relaxed if no force is over 0.15 eV/Å. A learned potential proposes how the ions follow a strain or a field, and directions in which it slides are pinned. That can leave one cell's modulus a fifth too high. The moduli are Voigt's averages, an upper bound. Neighbours are counted within 1.32 times the cation's usual distance to its three nearest anions, and their means are over the cations. The mean bond length averages each kind of bond's median. The formation energy is from the elements' crystals and molecules, whose runs had their own cutoff and k-meshes, with no correction. The electrons' responses are plain r²SCAN's. The spectrum is of independent electrons on a finer mesh, with the empty bands raised by HSE06's shift. Tauc's line is fitted where α is 30,000 to 200,000 per cm, and no gap is given where it ends well below the cells' lowest transitions. The index is at 633 nm, from ε∞ in a finite field, with that spectrum's dispersion.", "check_against_measurements": {"summary": "Against measurements on dense films and bulk glasses of oxides and oxynitrides, this method's mean error, and its root-mean-square error in a change, were: density 1% low and 5% (45 cases); Young's modulus 18% low and 21% (29 cases); index 1% high and 3% (34 cases); dielectric constant κ 3% low and 37% (76 cases); Tauc gap 13% low and 23% (31 cases, and 1 with no value). Over amorphous materials of all sorts, they were 1% high and 2% for 50 bond lengths, and 1% high and 13% for 53 coordination numbers. No formation energy or thermal conductivity was compared.", "properties": {"density": {"bar": "met", "least_change_taken_as_resolved": "12%"}, "Young's modulus": {"bar": "missed, with an error in a change of 21% (23% among films), against a bar of 11% and 64% for predicting no change", "least_change_taken_as_resolved": "26%"}, "refractive index": {"bar": "missed, with an error in a change of 4.1% among films, against a bar of 3.5% and 19% for predicting no change", "least_change_taken_as_resolved": "7%"}, "dielectric constant κ": {"bar": "missed, with an error in a change of 37% (45% among films), against a bar of 15% and 90% for predicting no change", "least_change_taken_as_resolved": "57%"}, "Tauc gap": {"bar": "missed, with an error in a change of 23%, against a bar of 9% and 39% for predicting no change", "least_change_taken_as_resolved": "26%"}, "mean bond length": {"bar": "missed, with an error in a change of 2.7% among films, against a bar of 2% and 22% for predicting no change", "least_change_taken_as_resolved": "4%"}, "mean coordination number": {"bar": "missed, with an error in a change of 13% (15% among films), against a bar of 10% and 69% for predicting no change", "least_change_taken_as_resolved": "17%"}}}, "density_g_per_cm3": {"mean": 2.241, "standard_error": 0.025, "cells": 6}, "youngs_modulus_gpa": {"mean": 62.401, "standard_error": 3.57, "cells": 6}, "refractive_index": {"mean": 1.494, "standard_error": 0.003, "cells": 4}, "static_dielectric_constant": {"mean": 4.321, "standard_error": 0.07, "cells": 4}, "tauc_gap_ev": {"mean": 7.428, "standard_error": 0.082, "cells": 4}, "mean_coordination": {"mean": 3.817, "standard_error": 0.018, "cells": 6}, "mean_bond_length_angstrom": {"mean": 1.636, "standard_error": 0.005, "cells": 6}, "formation_energy_ev_per_atom": {"mean": -2.89, "standard_error": 0.008, "cells": 6}, "reuss_lower_bound_on_youngs_modulus_gpa": 54.545, "neighbours": {"Al": {"O": {"number": 4.045, "median_distance_angstrom": 1.748}}, "B": {"O": {"number": 2.973, "median_distance_angstrom": 1.367}}, "Li": {"O": {"number": 3.824, "median_distance_angstrom": 2.059}}, "O": {"Al": {"number": 0.234, "median_distance_angstrom": 1.748}, "B": {"number": 0.289, "median_distance_angstrom": 1.367}, "Li": {"number": 0.171, "median_distance_angstrom": 2.059}, "Si": {"number": 1.491, "median_distance_angstrom": 1.622}}, "Si": {"O": {"number": 4.0, "median_distance_angstrom": 1.622}}}, "spectrum": {"note": "Near and below the gap it includes the defect states that so fast a quench leaves.", "photon_energy_ev": [6.4, 6.9, 7.4, 7.9, 8.4, 8.9, 9.4, 9.9, 10.4], "epsilon_2": [0.004, 0.01, 0.029, 0.077, 0.18, 0.363, 0.63, 1.062, 1.378]}, "notes_on_the_results": {"remarks": ["HSE06's highest filled and lowest empty levels at Γ, which may be a defect's, lie 5.83, 5.99, 6.83, 6.39 eV apart in the cells. It puts the six levels on each side of the gap 1.13 eV further apart, on average, than r²SCAN does.", "Tauc's line is fitted to the cells' mean r²SCAN spectrum of independent electrons, raised by that much, where α is 30,000 to 200,000 cm⁻¹. α first reaches 10,000 cm⁻¹ at 7.65 eV and 100,000 cm⁻¹ at 9.00 eV.", "The cells' own indices are 1.497, 1.492, 1.500, 1.487, and those cells' mean density is 2.277 g/cm³."]}, "run_times": ["melt and quench on the learned potential PET-MAD-S 1.6 (with VASP's single points, to correct its pressure), 6 runs (97 to 104 atoms): 7,291 to 8,956 s each on 4 vCPUs (AMD EPYC).", "r²SCAN+rVV10 relaxation in VASP, 6 runs (97 to 104 atoms): 256 to 687 s each on 16 vCPUs (AMD EPYC, Intel Xeon).", "r²SCAN response to a field in VASP, 4 runs (99 to 104 atoms): 1,018 to 2,425 s each on 16 vCPUs (AMD EPYC, Intel Xeon).", "r²SCAN+rVV10 force constants in VASP, 4 runs (99 to 104 atoms): 463 to 739 s each on 16 vCPUs (AMD EPYC).", "r²SCAN+rVV10 elastic constants in VASP, 6 runs (97 to 104 atoms): 584 to 1,148 s each on 16 vCPUs (AMD EPYC, Intel Xeon).", "HSE06 levels in VASP, 4 runs (99 to 104 atoms): 112 to 179 s each on 16 vCPUs (AMD EPYC, Intel Xeon).", "r²SCAN optical spectrum in VASP, 4 runs (99 to 104 atoms): 391 to 591 s each on 16 vCPUs (AMD EPYC, Intel Xeon).", "r²SCAN response to a field in VASP (again, by damped steps, as the Born charges had missed their sum rule), 2 runs (99 to 104 atoms): 2,072 to 2,526 s each on 16 vCPUs (AMD EPYC)."]}